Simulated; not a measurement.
{"material": "amorphous Ge₄₇Te₅₃ oxide", "family": "optical oxide films and glasses", "design": {"base": "Te", "second": "Ge", "second_percent": 47, "third": null, "third_percent": 0, "fourth": null, "fourth_percent": 0}, "nominal_atomic_percent": {"Ge": 15.67, "O": 66.67, "Te": 17.67}, "method": "One cell of this glass, which learned potentials quenched from the melt and DFT then relaxed. One cell's values scatter about the glass's. Springs kept the hot anions from pairing. So fast a quench leaves more disorder than a real glass has, and the composition may really crystallise or unmix. VASP then calculated the cells in r²SCAN+rVV10 at one k-point, without spin. A cell counts as relaxed if no force is over 0.15 eV/Å. A learned potential proposes how the ions follow a strain or a field, and directions in which it slides are pinned. That can leave one cell's modulus a fifth too high. The moduli are Voigt's averages, an upper bound. Neighbours are counted within 1.32 times the cation's usual distance to its three nearest anions, and their means are over the cations. The mean bond length averages each kind of bond's median. The formation energy is from the elements' crystals and molecules, whose runs had their own cutoff and k-meshes, with no correction. The electrons' responses are plain r²SCAN's. The spectrum is of independent electrons on a finer mesh, with the empty bands raised by HSE06's shift. Tauc's line is fitted where α is 30,000 to 200,000 per cm, and no gap is given where it ends well below the cells' lowest transitions. The index is at 633 nm, from ε∞ in a finite field, with that spectrum's dispersion.", "check_against_measurements": {"summary": "Against measurements on dense films and bulk glasses of oxides and oxynitrides, this method's mean error, and its root-mean-square error in a change, were: density 1% low and 5% (45 cases); Young's modulus 18% low and 21% (29 cases); index 1% high and 3% (34 cases); dielectric constant κ 3% low and 37% (76 cases); Tauc gap 13% low and 23% (31 cases, and 1 with no value). Over amorphous materials of all sorts, they were 1% high and 2% for 50 bond lengths, and 1% high and 13% for 53 coordination numbers. No formation energy or thermal conductivity was compared.", "properties": {"density": {"bar": "met", "least_change_taken_as_resolved": "12%"}, "Young's modulus": {"bar": "missed, with an error in a change of 21% (23% among films), against a bar of 11% and 64% for predicting no change", "least_change_taken_as_resolved": "26%"}, "refractive index": {"bar": "missed, with an error in a change of 4.1% among films, against a bar of 3.5% and 19% for predicting no change", "least_change_taken_as_resolved": "7%"}, "dielectric constant κ": {"bar": "missed, with an error in a change of 37% (45% among films), against a bar of 15% and 90% for predicting no change", "least_change_taken_as_resolved": "57%"}, "Tauc gap": {"bar": "missed, with an error in a change of 23%, against a bar of 9% and 39% for predicting no change", "least_change_taken_as_resolved": "26%"}, "mean bond length": {"bar": "missed, with an error in a change of 2.7% among films, against a bar of 2% and 22% for predicting no change", "least_change_taken_as_resolved": "4%"}, "mean coordination number": {"bar": "missed, with an error in a change of 13% (15% among films), against a bar of 10% and 69% for predicting no change", "least_change_taken_as_resolved": "17%"}}}, "atoms_in_the_cell": {"Ge": 16, "O": 68, "Te": 18}, "density_g_per_cm3": 4.974, "youngs_modulus_gpa": 51.9, "mean_coordination": 4.265, "mean_bond_length_angstrom": 1.865, "formation_energy_ev_per_atom": -1.381, "bulk_modulus_gpa": 36.189, "shear_modulus_gpa": 20.58, "failures": [], "structure_from_the_learned_potential": {"cubic_cell_side_angstrom": 11.37, "positions_angstrom": {"Ge": [[3.362, 2.848, 0.083], [3.213, 9.381, 10.26], [9.876, 7.465, 0.3], [5.143, 4.532, 3.651], [0.167, 9.675, 9.996], [10.327, 2.759, 9.096], [6.051, 8.265, 9.074], [7.15, 8.906, 0.622], [2.138, 3.198, 8.17], [1.86, 0.777, 9.861], [6.326, 10.436, 3.253], [9.41, 4.428, 6.489], [4.435, 1.678, 2.923], [10.967, 8.514, 7.151], [7.103, 2.916, 5.265], [8.879, 0.042, 1.748]], "O": [[0.385, 11.322, 10.487], [1.153, 6.396, 10.361], [3.991, 5.667, 9.158], [3.012, 5.964, 6.494], [1.449, 0.041, 8.148], [3.306, 8.559, 0.449], [9.887, 4.179, 10.045], [7.395, 10.475, 5.631], [4.157, 7.478, 2.51], [0.658, 2.429, 9.246], [6.061, 7.343, 0.306], [9.048, 5.593, 7.892], [5.37, 5.882, 4.849], [5.52, 5.128, 2.005], [5.827, 1.462, 1.778], [3.318, 5.256, 3.763], [1.079, 11.006, 3.846], [3.552, 3.052, 1.829], [9.244, 6.969, 10.072], [6.876, 9.259, 10.248], [6.737, 0.957, 10.548], [3.919, 3.541, 7.501], [7.281, 0.76, 8.0], [10.536, 11.052, 2.15], [4.762, 7.974, 6.456], [6.217, 3.813, 8.599], [10.628, 9.603, 8.5], [4.999, 2.74, 10.884], [5.838, 9.095, 4.371], [10.738, 6.174, 1.06], [3.016, 2.05, 9.202], [8.483, 1.687, 1.299], [10.138, 11.001, 4.991], [0.56, 9.133, 5.79], [6.803, 3.732, 3.757], [0.257, 7.001, 7.654], [4.331, 8.52, 9.228], [1.336, 4.746, 8.175], [2.551, 4.225, 10.757], [9.704, 6.022, 5.554], [0.632, 5.514, 4.064], [1.587, 8.402, 3.111], [10.146, 3.679, 4.976], [6.556, 6.61, 8.818], [5.261, 0.302, 3.878], [7.683, 4.234, 6.234], [8.458, 7.879, 1.219], [1.716, 10.395, 1.245], [8.322, 10.423, 0.404], [2.974, 0.714, 2.854], [6.675, 9.154, 7.675], [1.658, 2.409, 6.622], [10.808, 8.886, 11.346], [3.934, 0.668, 6.955], [9.354, 1.501, 9.82], [5.861, 2.188, 6.243], [11.195, 3.666, 2.434], [1.682, 8.907, 9.546], [5.971, 9.682, 1.692], [2.108, 1.577, 0.147], [9.293, 8.546, 6.63], [8.824, 7.964, 3.914], [8.004, 10.859, 3.151], [4.416, 2.956, 4.143], [1.879, 5.291, 1.649], [9.929, 2.989, 7.423], [8.287, 1.632, 5.035], [3.339, 11.078, 10.154]], "Te": [[6.779, 2.422, 0.47], [8.801, 0.224, 6.207], [8.112, 0.038, 9.581], [3.728, 6.942, 5.046], [0.764, 4.883, 0.085], [11.151, 9.607, 3.992], [5.154, 5.234, 7.78], [1.804, 4.147, 3.217], [4.541, 6.449, 0.966], [2.018, 6.519, 8.483], [8.269, 7.364, 5.519], [8.343, 5.369, 9.603], [1.153, 0.624, 2.1], [5.557, 9.772, 6.2], [2.128, 0.556, 6.484], [5.232, 2.043, 8.04], [10.23, 4.927, 3.522], [3.037, 9.262, 2.31]]}}, "structure_relaxed_by_dft": {"cubic_cell_side_angstrom": 11.493, "positions_angstrom": {"Ge": [[3.405, 2.847, 0.075], [3.273, 9.471, 10.379], [10.011, 7.559, 0.247], [5.186, 4.556, 3.708], [0.203, 9.783, 10.057], [10.486, 2.877, 9.137], [6.147, 8.347, 9.204], [7.25, 8.973, 0.649], [2.151, 3.252, 8.301], [1.929, 0.761, 9.981], [6.312, 10.526, 3.29], [9.506, 4.517, 6.512], [4.441, 1.682, 2.93], [11.088, 8.603, 7.211], [7.169, 2.945, 5.364], [8.885, 0.022, 1.842]], "O": [[0.416, 11.441, 10.549], [1.266, 6.455, 10.452], [4.008, 5.772, 9.248], [3.035, 6.025, 6.541], [1.554, 0.066, 8.233], [3.375, 8.641, 0.443], [10.104, 4.345, 10.056], [7.444, 10.594, 5.77], [4.251, 7.545, 2.518], [0.684, 2.484, 9.321], [6.162, 7.405, 0.346], [9.111, 5.697, 7.924], [5.391, 5.91, 4.922], [5.602, 5.203, 2.076], [5.821, 1.399, 1.752], [3.35, 5.284, 3.785], [1.03, 11.053, 3.86], [3.627, 3.065, 1.824], [9.367, 7.063, 10.13], [7.031, 9.312, 10.361], [6.867, 0.987, 10.65], [3.944, 3.607, 7.624], [7.459, 0.594, 8.135], [10.545, 11.138, 2.259], [4.744, 8.071, 6.494], [6.205, 3.901, 8.733], [10.807, 9.741, 8.542], [5.049, 2.703, 10.989], [5.898, 9.209, 4.479], [10.909, 6.258, 0.966], [3.061, 2.072, 9.301], [8.507, 1.659, 1.316], [10.125, 11.061, 5.01], [0.461, 9.236, 5.804], [6.847, 3.748, 3.846], [0.283, 7.103, 7.758], [4.426, 8.654, 9.336], [1.384, 4.827, 8.28], [2.598, 4.239, 10.872], [9.797, 6.112, 5.572], [0.665, 5.526, 4.096], [1.603, 8.356, 2.952], [10.197, 3.747, 4.965], [6.59, 6.646, 8.98], [5.208, 0.265, 3.873], [7.776, 4.263, 6.327], [8.592, 7.923, 1.2], [1.749, 10.503, 1.256], [8.34, 10.502, 0.512], [2.908, 0.791, 2.953], [6.733, 9.129, 7.716], [1.682, 2.458, 6.741], [10.893, 9.015, 11.387], [3.978, 0.795, 7.033], [9.406, 1.697, 9.858], [5.924, 2.258, 6.374], [11.332, 3.723, 2.448], [1.734, 8.997, 9.656], [6.036, 9.693, 1.749], [2.145, 1.577, 0.134], [9.362, 8.55, 6.829], [9.024, 8.219, 4.069], [7.975, 11.032, 3.256], [4.454, 2.961, 4.164], [1.907, 5.339, 1.64], [10.123, 3.122, 7.45], [8.339, 1.631, 5.173], [3.393, 11.179, 10.272]], "Te": [[6.802, 2.391, 0.494], [8.852, 0.203, 6.31], [8.305, 0.111, 9.75], [3.769, 6.984, 5.112], [0.829, 4.962, 0.05], [11.117, 9.746, 4.01], [5.228, 5.35, 7.922], [1.848, 4.209, 3.21], [4.65, 6.508, 1.008], [2.053, 6.596, 8.553], [8.402, 7.475, 5.593], [8.516, 5.453, 9.664], [1.163, 0.56, 2.141], [5.612, 9.836, 6.307], [2.181, 0.633, 6.57], [5.2, 2.142, 8.131], [10.39, 4.973, 3.521], [3.038, 9.275, 2.306]]}}, "run_times": ["melt and quench on the learned potential PET-MAD-S 1.6 (with VASP's single points, to correct its pressure), 6 runs (102 atoms): 8,258 to 15,627 s each on 4 vCPUs (AMD EPYC).", "r²SCAN+rVV10 relaxation in VASP, 6 runs (102 atoms): 640 to 2,807 s each on 16 vCPUs (AMD EPYC, Intel Xeon).", "r²SCAN response to a field in VASP, 4 runs (102 atoms): 1,119 to 2,877 s each on 16 vCPUs (AMD EPYC, Intel Xeon).", "r²SCAN+rVV10 force constants in VASP, 4 runs (102 atoms): 1,050 to 1,765 s each on 16 vCPUs (AMD EPYC).", "r²SCAN+rVV10 elastic constants in VASP, 6 runs (102 atoms): 1,983 to 2,851 s each on 16 vCPUs (AMD EPYC).", "HSE06 levels in VASP, 4 runs (102 atoms): 351 to 477 s each on 16 vCPUs (AMD EPYC).", "r²SCAN optical spectrum in VASP, 4 runs (102 atoms): 703 to 1,427 s each on 16 vCPUs (AMD EPYC, Intel Xeon)."]}